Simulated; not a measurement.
{"formula": "CaRu2B6", "space_group": "Immm", "property": "Mössbauer parameters", "of": {"nucleus": "99Ru"}, "method": {"name": "r²SCAN", "program": "dft", "known_error": "In our tests its isomer shifts missed 11 measured ones by 0.06 mm/s on average, of a range of 1.9."}, "notes": ["The parameters are for atoms at rest. Velocities are for the γ ray of 89.4 keV. The coupling is eQVzz, for the excited level's tabulated quadrupole moment Q of +231 mb (Stone, IAEA, INDC(NDS)-0833, 2021).", "The isomer shift is against Ru metal, from the density at the nucleus by a straight line that is fitted to the measured shifts of 11 sites. Four of those are complex ions, which we calculated in salts of our own choice. We haven't compared this nucleus's calculated couplings with measured ones.", "Where the asymmetry is near 1, the signs and Vzz's axis say little."], "values": {"sites": {"Ru": {"isomer_shift_mm_per_s": -0.23, "quadrupole_coupling_mm_per_s": 0.51, "Vzz_1e21_V_per_m2": 6.52, "asymmetry": 0.94, "Vzz_axis": "along a"}}}, "structure": {"cell": {"a": 3.177, "b": 6.673, "c": 8.415}, "sites": [["Ca", "2a", 0, 0, 0], ["Ru", "4j", 0.5, 0, 0.3365], ["B", "4h", 0, 0.1445, 0.5], ["B", "8l", 0, 0.2404, 0.3091]], "relaxed_in": "r²SCAN", "starting_structure": "a calculated one from the Alexandria database"}, "ground_state": {"method": "r²SCAN", "program": "dft", "energy_above_hull_meV_per_atom": 100, "magnetic_order": "none"}, "notes_on_the_results": {"notes": ["By Löwdin's projections, Ru's d orbitals hold 7.07 electrons, and dxy + dx²−y² − (dxz + dyz)/2 − dz² is −0.04, with z along the axis of Vzz. These counts move charge from anions to cations, so they compare only between sites with like neighbours, and to about 0.03 electron. A positive imbalance makes Vzz more positive, but uneven p orbitals, which aren't counted, often outweigh it."]}, "run_times": {"this_property": ["r²SCAN single point with electric field gradients, 2 runs (9 atoms): 7 s (2,160 k-points) and 15 s (4,320 k-points) on 16 vCPUs (Intel Xeon).", "r²SCAN single point (9 atoms, 1,152 k-points): 28 s on 4 vCPUs (Intel Xeon).", "Together these used 7.7 vCPU-minutes."]}}